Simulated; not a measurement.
{"formula": "TlLuS2", "space_group": "R-3m", "property": "dielectric response", "method": {"name": "r²SCAN perturbation theory, at 0 K", "program": "dft", "known_error": "In our tests against measurements, in r²SCAN, electronic permittivities of main-group and closed-shell compounds were typically 4% too high (65 crystals), and static ones from 20 to 40 were 16% off (20, mostly measured at room temperature)."}, "notes": ["In our tests on crystals that have gaps under 1.5 eV and no Pb or Bi, the electronic permittivity was up to 40% off.", "The indices and the reflectance, at normal incidence, hold well below the gap and above the vibrations, and the polarisability is by Clausius and Mossotti's relation. A single permittivity is a mean over directions, and the single index and the reflectance follow from the mean electronic permittivity. The principal indices are listed lowest first, and the birefringence is their spread.", "Tensors have x along a and y in the plane of a and b, and a Born tensor is that of the atom at its site's listed position, with a row for each direction of the field.", "The listed frequencies are harmonic, at Γ and transverse, with each degenerate set given once. Stability away from Γ wasn't calculated.", "The values leave out spin–orbit coupling.", "The remaining notes are on the crystal's structure and ground state.", "The gap in r²SCAN is typically 20 to 30% too narrow, by our tests.", "With spin–orbit coupling a gap in r²SCAN is usually too narrow, so it needn't be nearer the real one than the gap without."], "caution": "Some of these results are doubtful; see the notes after them.", "values": {"static_permittivity": 24.3, "electronic_permittivity": 6.72, "ionic_permittivity": 17.6, "refractive_index": 2.59, "principal_refractive_indices": [2.548, 2.548, 2.681], "birefringence": 0.134, "reflectance_below_the_gap": 0.197, "electronic_polarisability_Å3_per_formula_unit": 15.7, "static_permittivity_tensor": [[20.2, 0, 0], [0, 20.2, 0], [0, 0, 32.6]], "electronic_permittivity_tensor": [[6.49, 0, 0], [0, 6.49, 0], [0, 0, 7.19]], "born_charges_e": [{"site": "Tl", "mean": 2.17, "tensor": [[1.65, 0, 0], [0, 1.65, 0], [0, 0, 3.22]]}, {"site": "Lu", "mean": 3.69, "tensor": [[4.14, 0, 0], [0, 4.14, 0], [0, 0, 2.79]]}, {"site": "S", "mean": -2.93, "tensor": [[-2.89, 0, 0], [0, -2.89, 0], [0, 0, -3.0]]}], "infrared_active_frequencies_cm-1": [41, 67, 175, 212], "permittivity_that_each_adds": [2.48, 6.75, 6.65, 1.71], "other_optical_frequencies_cm-1": [219, 283], "highest_polar_longitudinal_frequency_cm-1": 289}, "structure": {"cell": {"a": 3.924, "c": 22.548}, "sites": [["Tl", "3a", 0, 0, 0], ["Lu", "3b", 0, 0, 0.5], ["S", "6c", 0, 0, 0.2314]], "relaxed_in": "r²SCAN", "starting_structure": "a calculated one from the Materials Project"}, "ground_state": {"method": "r²SCAN", "program": "dft", "energy_above_hull_meV_per_atom": 0, "magnetic_order": "none"}, "notes_on_the_results": {"notes": ["The k-mesh may be coarse for the vibrations. It wasn't refined further, since a small error in their forces would change the static permittivity by under 4%.", "Of the 17.6 that the ions add to the mean permittivity, 6.75 comes from the vibration at 67 cm⁻¹ (kinetic energy 52% Tl, 24% S and 23% Lu), 6.65 from that at 175 cm⁻¹ (76% S and 23% Lu) and 2.48 from that at 41 cm⁻¹ (54% Tl and 37% Lu). The polar vibrations' mean frequency, weighted by what each adds and taken over inverse squares, is 74 cm⁻¹.", "The lowest optical vibration's kinetic energy is 54% Tl and 37% Lu, and the highest one's 100% S.", "The structure's symmetry forbids piezoelectricity."]}, "run_times": {"this_property": ["r²SCAN DFPT Γ-point phonons, permittivity and Born charges with their ground state (4 atoms, 196 k-points, further k-points of its own for the field's response): 44 s on 4 vCPUs (AMD EPYC)."]}}